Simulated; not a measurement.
{"formula": "RbTlGeOSeS", "space_group": "C2/m", "property": "effective masses", "method": {"name": "r²SCAN+rVV10 without spin–orbit coupling or phonons, as the bare bands' conductivity masses, averaged over each edge's carriers at 300 K", "program": "The DFT code and BoltzTraP2 26.3.1", "known_error": "In our tests against HSE06 with spin–orbit coupling, r²SCAN's mean masses were 8% off for the electrons of 12 semiconductors and 13% off for the holes of nine, which were mostly too light."}, "notes": ["A carrier's mass is the harmonic mean over directions.", "The distance to the next band is the least at one k-point, among the states within 0.1 eV of the edge.", "Spin–orbit coupling on its heavy atoms can change the masses markedly.", "Coordinates of k are in the reciprocal axes of the conventional cell.", "The remaining notes are on the crystal's structure and ground state.", "The gap in r²SCAN+rVV10 is typically 20 to 30% too narrow, by our tests."], "caution": "Some of these results are doubtful; see the notes after them.", "values": {"electron_mass_mₑ": 0.89, "electron_masses_by_direction_mₑ": {"at 18° from a": 0.51, "at 18° from the normal to the ab plane": 0.93, "along b": 3.0}, "electron_density_of_states_mass_mₑ": 1.8, "effective_density_of_conduction_states_at_300_K_per_cm3": 6.1e+19, "conduction_bottom_at": "near k = (0, 0.67, 0)", "distance_to_the_next_conduction_band_eV": 0.6, "hole_mass_mₑ": 0.63, "hole_masses_by_direction_mₑ": {"along b": 0.22, "at 8° from a": 8.9, "at 8° from the normal to the ab plane": 16}, "hole_density_of_states_mass_mₑ": 4.4, "effective_density_of_valence_states_at_300_K_per_cm3": 2.3e+20, "valence_top_at": "near k = (0.2, 0.52, −0.38)", "distance_to_the_next_valence_band_eV": 0.01}, "structure": {"cell": {"a": 12.86, "b": 6.579, "c": 9.655, "beta": 128.9}, "sites": [["Rb", "4i", 0.2196, 0, 0.1186], ["Tl", "4i", 0.0963, 0, 0.3812], ["Ge", "4i", 0.3988, 0, 0.827], ["O", "4g", 0, 0.3065, 0], ["Se", "4i", 0.4208, 0, 0.6095], ["S", "4i", 0.1986, 0, 0.7457]], "relaxed_in": "r²SCAN+rVV10", "starting_structure": "a calculated one from the Open Quantum Materials Database"}, "ground_state": {"method": "r²SCAN+rVV10", "program": "dft", "energy_above_hull_meV_per_atom": 30, "magnetic_order": "none"}, "notes_on_the_results": {"notes": ["The valence band comes within 0.02 eV of its top at a point near k = (0.14, 0.52, −0.34) too.", "HSE06 puts the valence top at zone-boundary point k = (0.5, 0.5, −0.5), so the holes' masses may differ from these.", "The remaining notes are on the crystal's structure and ground state.", "The crystal's relaxation began in space group P-1 with 12 atoms in the primitive cell, and ended within 0.03 Å of the higher symmetry of space group C2/m."]}, "run_times": {"this_property": ["r²SCAN+rVV10 single point with band energies, 5 runs (12 atoms, 40 k-points): from 12 s (bands at 106 k-points) to 30 s (bands at 320 k-points) on 16 vCPUs (Intel Xeon), summing to 1.7 min.", "r²SCAN+rVV10 single point with band energies (12 atoms, 40 k-points, bands at 2 k-points): 17 s on 4 vCPUs (Intel Xeon).", "BoltzTraP2, band interpolation and Boltzmann transport (12 atoms, 4 bands, 610 irreducible k-points): 9 s on 4 vCPUs (AMD EPYC).", "Together these used 29 vCPU-minutes."]}}